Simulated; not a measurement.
{"formula": "HfMo2O8", "space_group": "P-31c", "property": "point defect", "of": {"defect": "Nb on Mo's site"}, "method": {"name": "DD-RSH-CAM supercell at one k-point, with the atoms held where r²SCAN+rVV10 left them after a search in PBEsol, and corrected for its size", "program": "VASP 6.6.1, with our DFT code for the band gap and the permittivities, and pydefect 0.10.1 for the correction", "known_error": "Four deep acceptors' levels were 0.4 to 1.2 eV deeper than measured."}, "notes": ["Charges from +3 to −1 were calculated, in a supercell of 66 atoms whose images lie 10.1 Å apart. There, at one mean-value k-point, away from Γ, VASP relaxed 17 defect structures with PBEsol, and then, with r²SCAN+rVV10, the best at each charge that the defect held. A relaxation stops, often at its first step in the second functional, once it is predicted to gain under 4 meV more in the first or 8 meV in the second, and that gain is counted. One that runs out of steps may have up to 50 meV left. The size correction (after Kumagai and Oba) uses a static permittivity of 7.2 to 13.3 by axis.", "VASP then ran DD-RSH-CAM on five of the defect's structures and on the perfect cell, with the atoms held. Those are the states that were stable in r²SCAN or might become so, with any other spin that lay lowest in PBEsol but that neither of the two could hold, and the hybrid hasn't tested any other charge. The valence-band top is the perfect cell's highest level, moved by r²SCAN's step from its k-point to the true top, and the gap of 6.2 eV is DD-RSH-CAM's by our DFT code. These values leave out spin–orbit coupling, which narrows the ground state's gap by 0.07 eV. DD-RSH-CAM's share of exact exchange falls from 100% at short range to 26% at long range, which is the inverse of the crystal's electronic permittivity, and is half way between at 0.4 Å. Where a band edge is made of d levels whose shell isn't full, DD-RSH-CAM's gap can be far too wide: by 1 to 3 eV in the monoxides from MnO to NiO (Liu et al., 2020, J. Phys.: Condens. Matter 32, 015502). In our tests it is 0.7 eV too wide in TiO₂, whose shell is empty, and in LiCoO₂, whose cobalt has no moment, it is 6.5 eV where HSE06 gives 4.2.", "Where Nb has a partly filled d or f shell, its levels are less sure, since its structures and spins come from semilocal functionals, and a hybrid too can misplace such a shell.", "This Nb has no valence electron left to give once the defect's charge is −1, so at +1 the further holes are on the host's atoms. Only the nearest neighbours are listed, so longer bonds may be left out.", "The remaining notes are on the crystal's structure and ground state.", "A real form can lie above another if it is made at high pressure or temperature. DFT can also misrank two forms, as r²SCAN puts rutile above anatase, and hcp Co above bcc.", "In a wide-gap oxide of Ti, V, Nb, Ta, Mo or W, the gap in r²SCAN+rVV10 is typically 0 to 15% below the measured edge of absorption, by our tests."], "caution": "Some of these results are doubtful; see the notes after them.", "structure": {"cell": {"a": 10.069, "c": 11.401}, "sites": [["Hf", "2b", 0, 0, 0], ["Hf", "4f", "1/3", "2/3", 0.0296], ["Mo", "12i", 0.0166, 0.3429, 0.6529], ["O", "12i", 0.0052, 0.1693, 0.1047], ["O", "12i", 0.0514, 0.3643, 0.8001], ["O", "12i", 0.1634, 0.4966, 0.1307], ["O", "12i", 0.1618, 0.5008, 0.5721]], "relaxed_in": "r²SCAN+rVV10", "starting_structure": "a calculated one from the Materials Project"}, "values": {"host_band_gap_eV": 6.24, "stable_charges": [2, 1, -1], "further_charges_may_be_stable": true, "transition_levels": [{"charges": "+2/+1", "above_valence_band_eV": 2.62, "below_conduction_band_eV": 3.62}, {"charges": "+1/-1", "above_valence_band_eV": 2.81, "below_conduction_band_eV": 3.43}]}, "ground_state": {"method": "r²SCAN+rVV10", "program": "our DFT code", "energy_above_hull_meV_per_atom": 22, "magnetic_order": "none"}, "notes_on_the_results": {"notes": ["As the Fermi level rises through the gap, the defect's charge goes from +2 to +1, then −1. (+2/+1) lies 2.62 eV above the valence-band top and 3.62 eV below the conduction-band bottom. (+1/−1) lies 2.81 eV above the valence-band top and 3.43 eV below the conduction-band bottom. It takes more than one electron at once, but there the charge 0 lies 0.03 eV higher, so near that a negative U isn't shown.", "Counting from the valence-band top, the study from r²SCAN+rVV10's energies, in HSE06's gap of 4.7 eV, has (+3/+2) at 0.06 eV; (+2/+1) at 1.35 eV; (+1/−1) at 1.54 eV. That puts (+3/+2) 4.61 eV, (+2/+1) 3.31 eV and (+1/−1) 3.13 eV below HSE06's conduction-band bottom.", "At a charge of −1, it has 4 O at 1.84 to 1.89 Å, where Mo had 4 O at 1.71 to 1.79 Å. At a charge of +1, it has 5 O at 1.81 to 2.03 Å, where Mo had 4 O at 1.71 to 1.79 Å, and lies 0.4 Å off the site, and one O atom has moved 1.2 Å off its site, and two O have formed a bond of 1.48 Å. At a charge of +2, with one unpaired electron and 91% of the atoms' spin on two O, it has 5 O at 1.79 to 2.13 Å, where Mo had 4 O at 1.71 to 1.79 Å, and lies 0.6 Å off the site, and one O atom has moved 1.4 Å off its site, and two O have formed a bond of 1.33 Å.", "At a charge of 0, DD-RSH-CAM leaves a force of 1.8 eV/Å, net of any in the perfect cell, on an atom of a localised state that misses being stable by 0.03 eV, so that state might gain up to some tenths of an eV by relaxing.", "The remaining notes are on the crystal's structure and ground state.", "The crystal lies 22 meV per atom above another structure of this formula, one from the Materials Project in space group C2/c."]}, "run_times": {"this_property": ["Our DFT code, r²SCAN DFPT permittivity and Born charges with their ground state (66 atoms, 12 k-points, further k-points of its own for the field's response): 2.4 min on 16 vCPUs (AMD EPYC).", "Our DFT code, RPA@r²SCAN dielectric matrix at one q-point with its ground state (66 atoms, 1 k-point, 4,176 empty bands, 100 eV screening cutoff): 7.0 min on 16 vCPUs (AMD EPYC).", "Our DFT code, DD-RSH-CAM single point (66 atoms, 2×2×2 k-mesh): 5.3 min on 32 vCPUs (AMD EPYC).", "Our DFT code, DD-RSH-CAM's screened stand-in single point with band energies (66 atoms, 2×2×2 k-mesh, bands at 1 k-point): 6.4 min on 32 vCPUs (AMD EPYC).", "Our DFT code, r²SCAN single point (66 atoms, 12 k-points): 25 s on 4 vCPUs (AMD EPYC).", "Our DFT code, r²SCAN single point (66 atoms, 4×4×4 k-mesh): 26 s on 16 vCPUs (AMD EPYC).", "Our DFT code, r²SCAN single point with band energies, 3 runs (66 atoms): from 20 s (12 k-points, bands at 10 k-points) to 33 s (12 k-points, bands at 13 k-points) on 16 vCPUs (AMD EPYC), summing to 75 s.", "Our DFT code, HSE06 single point with band energies (66 atoms, 2×2×2 k-mesh, bands at 1 k-point): 5.0 min on 32 vCPUs (AMD EPYC).", "Our DFT code, r²SCAN DFPT Γ-point phonons, permittivity and Born charges with their ground state (66 atoms, 12 k-points, further k-points of its own for the field's response): 7.9 min on 16 vCPUs (AMD EPYC).", "pydefect, finite-size charge corrections, 22 runs: 2 to 3 s each on 4 vCPUs (AMD EPYC), summing to 59 s.", "Its runs, timed or not, include those on the perfect crystal, and the semilocal search for the defect's structures."]}}